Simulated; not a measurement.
{"formula": "Li2MnV(PO4)2(OH)2", "space_group": "P-1", "property": "Bader charges", "method": {"name": "r²SCAN+U (U = 1.7 eV on Mn and 1 eV on V), with Bader's analysis of the density", "program": "our DFT code", "known_error": "In our tests on over 100 crystals, our DFT code's and VASP's mean charges of an element differed by 0.01 e in the median, and by about 0.3 e at most, in perchlorates, where our DFT code's match a calculation with all the electrons."}, "notes": ["Sites are numbered by element in the order of the structure's list, and are given only where an element's atoms differ by 0.05 e or more.", "A Bader charge is not an oxidation state: in a salt it's usually smaller, and in an alloy it also counts how the atoms share the space.", "Our own script averages the atoms' charges, and gives any maximum of the density on a bond between two like atoms of a non-metal or metalloid to those atoms.", "The remaining notes are on the crystal's structure and ground state.", "In our tests on oxides, the gap in r²SCAN with a U missed measured ones by 0.5 eV on average, and was about as often too wide as too narrow.", "r²SCAN+U can choose the wrong magnetic order, or give one to a crystal that really has none."], "caution": "The crystal's structure or ground state is in some doubt; see the notes after the results.", "structure": {"cell": {"a": 5.148, "b": 5.372, "c": 7.215, "alpha": 104.64, "beta": 110.49, "gamma": 99.29}, "sites": [["Li", "2i", 0.2498, 0.6063, 0.1756], ["Mn", "1a", 0, 0, 0], ["V", "1b", 0, 0, 0.5], ["H", "2i", 0.36, 0.0679, 0.3412], ["P", "2i", 0.3244, 0.6325, 0.769], ["O", "2i", 0.117, 0.6377, 0.8771], ["O", "2i", 0.1611, 0.9529, 0.2713], ["O", "2i", 0.2688, 0.794, 0.6171], ["O", "2i", 0.3135, 0.3434, 0.6535], ["O", "2i", 0.3614, 0.2486, 0.0646]], "relaxed_in": "r²SCAN+U (U = 1.7 eV on Mn and 1 eV on V)", "starting_structure": "a calculated one from the Materials Project"}, "values": {"mean_charges_e": {"Li": 0.91, "Mn": 1.91, "V": 2.07, "H": 0.62, "P": 3.88, "O": -1.48}, "charges_of_unlike_sites_e": {"O1": -1.59, "O2": -1.26, "O3": -1.51, "O4": -1.53, "O5": -1.51}, "mean_basin_volumes_Å3": {"Li": 3.1, "Mn": 7.8, "V": 8.0, "H": 1.7, "P": 2.7, "O": 14.3}}, "ground_state": {"method": "r²SCAN+U", "program": "our DFT code", "energy_above_hull_meV_per_atom": 10, "magnetic_order": "antiferromagnetic", "kind_of_order_is_decided_in_this_method": false}, "notes_on_the_results": {"notes": ["The remaining notes are on the crystal's structure and ground state.", "The magnetic order is undecided, since the lowest states are too close to rank with confidence.", "The gap depends on the order: in r²SCAN+U and on the same k-points, another state, with a net moment of 6.0 μB per formula unit, has a gap that is 0.15 eV narrower."]}, "run_times": {"this_property": ["Our DFT code, r²SCAN+U single point with Bader charges (36 atoms, 144 k-points, spin-polarised): 92 s on 16 vCPUs (Intel Xeon)."]}}